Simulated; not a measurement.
{"formula": "CoRuO4", "space_group": "Pnc2", "property": "a calculation that gave no result", "of": {"calculation": "magnetocrystalline anisotropy", "settings": {"functional": "r2SCAN", "self-consistent": false}}, "method": {"name": "magnetocrystalline anisotropy, for the crystal as relaxed in r²SCAN+U (U = 2.3 eV on Co)", "program": "dft"}, "notes": ["The remaining notes are on the crystal's structure and ground state.", "r²SCAN+U can choose the wrong magnetic order, or give one to a crystal that really has none."], "caution": "The crystal's structure or ground state is in some doubt; see the notes after the results.", "structure": {"cell": {"a": 5.019, "b": 4.383, "c": 5.545}, "sites": [["Co", "2a", 0, 0, 0], ["Ru", "2b", 0.5, 0, 0.3024], ["O", "4c", 0.1825, 0.2261, 0.2719], ["O", "4c", 0.3444, 0.7452, 0.5386]], "relaxed_in": "r²SCAN+U (U = 2.3 eV on Co)", "starting_structure": "a calculated one from the Alexandria database"}, "ground_state": {"method": "r²SCAN+U", "program": "dft", "energy_above_hull_meV_per_atom": 63, "magnetic_order": "antiferromagnetic"}, "notes_on_the_results": {"notes": ["The anisotropy is not settled, since the spins' response to spin–orbit coupling comes out unstable. An unstable response may be the method's fault, or the calculated collinear order may be no minimum.", "The remaining notes are on the crystal's structure and ground state.", "Another structure of this formula, one from our own calculations in space group Cmmm, lies 34 meV per atom below the crystal.", "The crystal comes out as a metal with its U, which suits insulators: a U favours moments, and an order of charges or orbitals that would open a gap can be missed.", "The ground state leaves out spin–orbit coupling, which is strong on Ru, and can change or remove the moments, and with them the order and any gap."]}, "run_times": {"this_calculation": ["r²SCAN single point with force-theorem magnetic anisotropy, stopped by an error, 3 runs (12 atoms, 450 k-points, spin-polarised): 4.9 to 8.1 min each on 16 vCPUs (Intel Xeon), summing to 20 min."]}}